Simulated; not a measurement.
{"formula": "Ca3Ag6Sn5", "space_group": "Immm", "property": "Bader charges", "method": {"name": "r²SCAN, with Bader's analysis of the density", "program": "our DFT code", "known_error": "In our tests on over 100 crystals, our DFT code's and VASP's mean charges of an element differed by 0.01 e in the median, and by about 0.3 e at most, in perchlorates, where our DFT code's match a calculation with all the electrons."}, "notes": ["Sites are numbered by element in the order of the structure's list, and are given only where an element's atoms differ by 0.05 e or more.", "A Bader charge is not an oxidation state: in a salt it's usually smaller, and in an alloy it also counts how the atoms share the space.", "Our own script averages the atoms' charges, and gives any maximum of the density on a bond between two like atoms of a non-metal or metalloid to those atoms.", "Electrons between the atoms, as in an electride, count as an atom's unless the density has a maximum there.", "The values leave out spin–orbit coupling.", "The remaining notes are on the crystal's structure and ground state.", "r²SCAN puts grey tin, the reference for Sn, about 0.1 eV per atom too far below white tin, the metal (against the real difference in Mehl et al., arXiv:2010.07168). So a metal's formation energy can be about 0.1 eV too high for each Sn atom, as our fit to measured intermetallics also finds, with a wide scatter. That changes its energy above the hull only where elemental Sn is a competing phase."], "structure": {"cell": {"a": 4.663, "b": 10.197, "c": 13.647}, "sites": [["Ca", "2a", 0, 0, 0], ["Ca", "4i", 0, 0, 0.3043], ["Ag", "4h", 0, 0.1875, 0.5], ["Ag", "8l", 0, 0.2817, 0.131], ["Sn", "2d", 0.5, 0, 0.5], ["Sn", "8l", 0, 0.3584, 0.335]], "relaxed_in": "r²SCAN", "starting_structure": "a calculated one from the Alexandria database"}, "values": {"mean_charges_e": {"Ca": 1.41, "Ag": -0.43, "Sn": -0.33}, "charges_of_unlike_sites_e": {"Ag1": -0.31, "Ag2": -0.49, "Sn1": -0.14, "Sn2": -0.38}, "mean_basin_volumes_Å3": {"Ca": 15.1, "Ag": 22.6, "Sn": 28.7}}, "ground_state": {"method": "r²SCAN", "program": "our DFT code", "energy_above_hull_meV_per_atom": 11, "magnetic_order": "none"}, "run_times": {"this_property": ["Our DFT code, r²SCAN single point with Bader charges (14 atoms, 288 k-points): 17 s on 16 vCPUs (AMD EPYC)."]}}